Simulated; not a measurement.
{"material": "amorphous SiO₂/largely crystalline HfO₂ with an oxide layer of 75% Sn and 25% Na", "family": "dipole layers between amorphous silica and largely crystalline hafnia", "design": {"dopant": "Na", "codopant": "Sn", "share": 75}, "added_cations_1e14_per_cm2": {"Na": 1.81, "Sn": 5.44}, "method": "Learned potentials made this structure. NEP89 quenched the two films, and PET-MAD relaxed them, and then, with every mass set to 25 u, melted the middle of the stack at 5000 K, held it at 3200 K for 4.5 ps, cooled it to 1400 K in 9 ps and then to 100 K, and relaxed it. r²SCAN at 500 eV (PAW, Γ point, dipole correction) then relaxed it for up to 12 steps, towards 0.12 eV/Å. Atoms tagged 0 stayed where the potentials put them, and those tagged 2 moved as one body. The undoped stacks' and crystalline oxides' values were calculated beforehand in the DFT code, with the same PAW files. A threshold shift is the vacuum step of a blank, which is the same stack with a layer of HfO₂, less this stack's.", "check_against_measurements": "This method missed its check: for six elements, differences between mean shifts were 0.32 V off, where 0.25 was allowed and predicting no change gives 0.44. That supports a large change's direction, and not its size. The other quantities are unchecked. No measured shift was compared for Na. No measured shift was compared for Sn.", "limits": "There is no silicon channel, gate metal or fixed charge, and the layer was put at the interface by hand. The potentials have no explicit long-range electrostatics. PET-MAD's energies favour large dipoles more than r²SCAN's do, so it probably exaggerates differences between layers. The slab's free faces can set its gap. The melt's height is fixed by an assumed volume for each oxide, which the added thickness mostly repeats.", "note": "This is one small glass. Its step scatters from glass to glass by 0.6 to 1.2 V, depending on the layer, so only the mean of many is a prediction. A state's shares are as the DFT code divides it among the atoms, and another division would give other shares.", "zero_of_the_shifts": "The blank only adds HfO₂ to HfO₂, which should shift nothing, yet its vacuum step lies 0.26 ± 0.05 V from that of the stack with no layer, for an unknown cause. So the zero of these shifts is unsure by about that much, and those from the blank were mostly more negative than the measured ones.", "threshold_shift_of_all_cells_V": {"mean": -0.454, "standard_error": 0.077, "cells": 123, "mean_from_the_stack_with_no_layer": -0.196}, "r2SCAN": {"vacuum_step_hafnia_less_silica_eV": -1.469, "slab_gap_eV": 2.898, "highest_filled_state_shares": {"O": 0.94, "Si": 0.0, "Hf": 0.05, "Sn": 0.0, "Na": 0.01}, "lowest_empty_state_shares": {"O": 0.57, "Si": 0.01, "Hf": 0.06, "Sn": 0.35, "Na": 0.01}, "threshold_shift_V": -0.221, "largest_force_left_eV_per_angstrom": 0.094, "dopants": {"Na": {"effective_coordination_number": 6.24, "oxygen_bond_angstrom": 2.495, "share_of_its_oxygens_on_Si": 0.21, "share_of_its_oxygens_on_Hf": 0.79}, "Sn": {"effective_coordination_number": 5.36, "oxygen_bond_angstrom": 2.055, "share_of_its_oxygens_on_Si": 0.15, "share_of_its_oxygens_on_Hf": 0.78}}, "Si_O_Si_bridges": 44, "oxygens_on_one_Si": 8, "O_O_bonds": 0}, "structure_from_the_learned_potentials": {"cell_angstrom": [10.5, 10.5, 29.0], "elements": "O O O O O O O O O Si O O Si Si O Si Si Si O O O O O O O Si O O O O O Si O O O O O O O O O O Si Si Si O Si O O O Si O O O Si Si O O Si Si Si O Si O Si Si O O Si O Si Si O Hf O O O O O O O Hf Hf O O O Hf Hf O Hf O O O Hf Hf O Hf O O O Hf O O O O O O Hf O O O O Hf O O Hf O Hf Hf O O O O Hf O Hf O O O O O Hf O Hf Hf O Hf Hf O Hf O Hf O O Sn O O O O O Na Sn Sn O O Na O Sn O Sn O O O Sn O", "tags": "100100010010101110101101110110001101111000110010000000101110111110110000222121121221112121122211111112121211212221111122122112111222221221222122111111111111111111111", "positions_angstrom": [[2.891, 2.396, 10.376], [7.977, 2.748, 6.895], [0.426, 9.484, 7.477], [1.237, 8.006, 11.13], [2.584, 2.646, 5.767], [4.185, 0.449, 6.229], [9.515, 9.741, 5.291], [1.64, 5.756, 9.893], [2.039, 4.202, 7.794], [7.746, 1.691, 8.09], [8.12, 8.232, 12.091], [6.371, 1.012, 7.634], [2.573, 1.045, 9.518], [0.568, 9.525, 5.851], [3.391, 6.587, 11.764], [5.325, 5.168, 9.706], [1.856, 6.509, 11.295], [9.56, 9.828, 8.265], [6.49, 10.143, 10.145], [1.297, 8.131, 5.353], [8.453, 6.062, 10.367], [4.031, 0.424, 9.598], [8.597, 4.931, 5.653], [9.521, 6.335, 13.089], [7.546, 2.069, 9.656], [4.213, 2.715, 11.325], [0.085, 3.268, 6.265], [6.685, 8.959, 15.864], [7.135, 5.677, 12.742], [8.351, 9.051, 7.51], [9.152, 0.88, 8.095], [5.559, 10.349, 6.887], [4.793, 4.116, 10.781], [1.241, 5.482, 12.365], [2.138, 6.81, 7.529], [1.491, 0.092, 10.278], [9.789, 9.297, 9.765], [8.007, 3.986, 14.578], [5.588, 1.81, 11.323], [9.245, 4.48, 8.237], [2.243, 1.184, 7.92], [7.773, 6.522, 7.605], [8.302, 6.572, 11.975], [4.765, 7.369, 11.509], [9.147, 3.828, 6.729], [1.614, 5.299, 5.471], [6.794, 4.989, 14.195], [8.038, 7.598, 5.268], [1.598, 0.23, 5.518], [6.657, 4.666, 8.864], [1.607, 3.85, 6.275], [4.051, 5.562, 8.787], [10.165, 6.702, 6.633], [6.602, 9.758, 5.747], [6.908, 1.071, 10.782], [1.216, 6.734, 6.194], [10.266, 9.818, 12.237], [5.409, 7.728, 12.937], [5.033, 9.706, 9.648], [2.69, 1.112, 6.35], [0.43, 5.772, 13.724], [3.744, 2.683, 12.859], [8.667, 9.754, 12.551], [4.36, 8.661, 10.645], [0.507, 9.428, 10.849], [8.066, 5.465, 8.785], [5.745, 6.505, 10.547], [8.034, 0.578, 11.821], [8.619, 6.443, 6.232], [5.19, 9.317, 8.118], [2.451, 5.576, 8.542], [8.099, 9.102, 5.898], [5.529, 3.912, 21.915], [4.059, 7.412, 23.302], [2.764, 2.165, 23.677], [4.156, 9.223, 20.029], [5.206, 9.162, 23.728], [1.43, 9.32, 16.215], [1.589, 3.913, 18.095], [8.058, 3.913, 21.725], [3.726, 9.042, 15.091], [6.646, 5.662, 22.206], [1.395, 2.165, 22.202], [1.648, 2.164, 20.082], [6.876, 3.899, 17.853], [9.376, 2.276, 19.919], [1.396, 9.164, 22.2], [2.584, 7.495, 16.002], [10.457, 2.162, 23.729], [3.21, 0.472, 19.638], [3.968, 6.068, 16.174], [2.764, 9.167, 23.675], [2.762, 5.668, 23.676], [4.059, 0.412, 23.305], [0.356, 2.139, 18.553], [6.846, 2.148, 19.982], [3.106, 3.991, 19.443], [3.498, 8.505, 17.659], [4.355, 3.691, 17.633], [6.845, 5.557, 20.124], [5.361, 5.473, 17.454], [2.809, 7.414, 21.718], [9.69, 7.714, 18.744], [5.204, 5.661, 23.728], [4.489, 0.509, 17.855], [8.013, 5.665, 23.681], [9.321, 5.521, 19.838], [8.091, 3.9, 19.563], [0.279, 3.914, 21.916], [1.523, 9.097, 19.837], [0.28, 7.414, 21.915], [10.457, 9.164, 23.728], [9.31, 7.413, 23.308], [6.341, 1.641, 15.822], [9.144, 9.127, 16.636], [9.403, 3.86, 15.873], [0.346, 4.398, 14.63], [0.42, 9.137, 17.984], [4.058, 3.911, 23.306], [8.059, 0.414, 21.723], [9.902, 0.227, 18.662], [8.015, 2.166, 23.682], [8.06, 7.412, 21.723], [8.109, 0.354, 15.951], [1.705, 5.706, 20.031], [6.646, 2.164, 22.208], [6.864, 7.034, 17.939], [4.166, 5.853, 19.066], [1.493, 7.083, 17.748], [2.809, 0.414, 21.719], [5.531, 0.414, 21.915], [9.312, 0.412, 23.306], [0.28, 0.414, 21.911], [1.394, 5.665, 22.202], [3.029, 7.655, 19.479], [5.206, 2.163, 23.732], [6.647, 9.163, 22.205], [8.177, 0.539, 19.663], [5.533, 7.413, 21.914], [9.309, 3.913, 23.309], [8.015, 9.166, 23.68], [8.008, 7.21, 19.679], [2.806, 3.914, 21.721], [10.456, 5.664, 23.73], [5.715, 2.14, 17.899], [9.478, 1.83, 16.189], [7.306, 9.156, 20.004], [6.736, 6.127, 15.417], [1.85, 0.651, 17.996], [9.409, 5.913, 16.612], [5.714, 9.148, 18.195], [8.066, 7.425, 16.342], [3.086, 0.01, 16.443], [1.282, 6.79, 14.654], [5.453, 4.09, 14.348], [2.829, 4.015, 15.291], [9.643, 3.803, 17.972], [0.262, 5.653, 18.469], [8.348, 10.051, 14.108], [5.015, 2.071, 14.296], [7.251, 0.643, 17.887], [5.501, 0.332, 13.456], [4.186, 2.246, 19.703], [5.53, 9.103, 14.276], [3.401, 1.687, 15.447]]}, "structure_after_r2SCAN": {"cell_angstrom": [10.5, 10.5, 29.0], "elements": "O O O O O O O O O Si O O Si Si O Si Si Si O O O O O O O Si O O O O O Si O O O O O O O O O O Si Si Si O Si O O O Si O O O Si Si O O Si Si Si O Si O Si Si O O Si O Si Si O Hf O O O O O O O Hf Hf O O O Hf Hf O Hf O O O Hf Hf O Hf O O O Hf O O O O O O Hf O O O O Hf O O Hf O Hf Hf O O O O Hf O Hf O O O O O Hf O Hf Hf O Hf Hf O Hf O Hf O O Sn O O O O O Na Sn Sn O O Na O Sn O Sn O O O Sn O", "tags": "100100010010101110101101110110001101111000110010000000101110111110110000222121121221112121122211111112121211212221111122122112111222221221222122111111111111111111111", "positions_angstrom": [[2.885, 2.48, 10.261], [7.977, 2.748, 6.895], [0.426, 9.484, 7.477], [1.239, 8.047, 11.123], [2.584, 2.646, 5.767], [4.185, 0.449, 6.229], [9.515, 9.741, 5.291], [1.609, 5.782, 9.865], [2.039, 4.202, 7.794], [7.746, 1.691, 8.09], [8.071, 8.256, 11.999], [6.371, 1.012, 7.634], [2.559, 1.077, 9.507], [0.568, 9.525, 5.851], [3.362, 6.58, 11.722], [5.332, 5.193, 9.688], [1.823, 6.537, 11.261], [9.56, 9.828, 8.265], [6.436, 10.176, 10.174], [1.297, 8.131, 5.353], [8.438, 6.078, 10.327], [4.02, 0.463, 9.604], [8.597, 4.931, 5.653], [9.398, 6.326, 13.026], [7.533, 2.096, 9.638], [4.178, 2.774, 11.246], [0.085, 3.268, 6.265], [6.513, 8.962, 15.719], [7.026, 5.692, 12.623], [8.351, 9.051, 7.51], [9.152, 0.88, 8.095], [5.559, 10.349, 6.887], [4.786, 4.192, 10.802], [1.161, 5.515, 12.301], [2.138, 6.81, 7.529], [1.485, 0.138, 10.301], [9.789, 9.316, 9.768], [7.868, 3.944, 14.389], [5.584, 1.908, 11.3], [9.245, 4.48, 8.237], [2.243, 1.184, 7.92], [7.773, 6.522, 7.605], [8.211, 6.596, 11.904], [4.722, 7.381, 11.443], [9.147, 3.828, 6.729], [1.614, 5.299, 5.471], [6.658, 4.968, 14.046], [8.038, 7.598, 5.268], [1.598, 0.23, 5.518], [6.657, 4.666, 8.864], [1.607, 3.85, 6.275], [4.051, 5.562, 8.787], [10.165, 6.702, 6.633], [6.602, 9.758, 5.747], [6.878, 1.116, 10.766], [1.216, 6.734, 6.194], [10.231, 9.83, 12.235], [5.384, 7.729, 12.859], [4.998, 9.728, 9.639], [2.69, 1.112, 6.35], [0.299, 5.758, 13.63], [3.607, 2.685, 12.737], [8.618, 9.768, 12.478], [4.288, 8.675, 10.6], [0.499, 9.466, 10.855], [8.066, 5.465, 8.785], [5.732, 6.565, 10.474], [8.033, 0.624, 11.77], [8.619, 6.443, 6.232], [5.19, 9.317, 8.118], [2.451, 5.576, 8.542], [8.099, 9.102, 5.898], [5.276, 3.897, 21.681], [3.806, 7.398, 23.068], [2.51, 2.151, 23.443], [3.951, 9.193, 19.833], [4.953, 9.147, 23.494], [1.229, 9.323, 15.986], [1.361, 3.905, 17.823], [7.805, 3.899, 21.491], [3.566, 9.057, 14.907], [6.392, 5.647, 21.972], [1.142, 2.15, 21.968], [1.409, 2.171, 19.837], [6.661, 3.873, 17.636], [9.138, 2.253, 19.682], [1.143, 9.149, 21.966], [2.446, 7.509, 15.827], [10.204, 2.147, 23.495], [2.972, 0.414, 19.42], [3.809, 6.074, 15.989], [2.511, 9.152, 23.441], [2.509, 5.653, 23.442], [3.806, 0.397, 23.071], [0.103, 2.12, 18.313], [6.608, 2.129, 19.748], [2.854, 3.953, 19.204], [3.262, 8.545, 17.48], [4.14, 3.678, 17.432], [6.612, 5.549, 19.882], [5.176, 5.453, 17.276], [2.556, 7.399, 21.484], [9.511, 7.679, 18.546], [4.951, 5.647, 23.494], [4.272, 0.489, 17.641], [7.76, 5.65, 23.447], [9.095, 5.514, 19.634], [7.869, 3.893, 19.345], [0.026, 3.9, 21.682], [1.324, 9.113, 19.624], [0.027, 7.4, 21.681], [10.204, 9.149, 23.494], [9.057, 7.399, 23.074], [6.183, 1.639, 15.661], [8.951, 9.102, 16.473], [9.243, 3.853, 15.701], [0.221, 4.364, 14.497], [0.228, 9.126, 17.761], [3.805, 3.897, 23.072], [7.806, 0.399, 21.489], [9.683, 0.188, 18.461], [7.762, 2.151, 23.448], [7.807, 7.398, 21.489], [7.95, 0.37, 15.826], [1.464, 5.683, 19.8], [6.393, 2.149, 21.974], [6.672, 7.026, 17.725], [3.93, 5.838, 18.855], [1.307, 7.079, 17.549], [2.556, 0.399, 21.485], [5.278, 0.399, 21.681], [9.058, 0.398, 23.072], [0.027, 0.399, 21.677], [1.141, 5.651, 21.968], [2.82, 7.627, 19.283], [4.952, 2.148, 23.498], [6.394, 9.149, 21.971], [7.965, 0.507, 19.451], [5.28, 7.398, 21.68], [9.056, 3.898, 23.075], [7.762, 9.151, 23.446], [7.798, 7.201, 19.46], [2.553, 3.899, 21.487], [10.203, 5.649, 23.496], [5.483, 2.116, 17.752], [9.345, 1.824, 16.1], [7.085, 9.135, 19.778], [6.581, 6.091, 15.267], [1.618, 0.641, 17.771], [9.227, 5.908, 16.395], [5.496, 9.131, 17.98], [7.878, 7.419, 16.14], [2.864, 0.02, 16.232], [1.098, 6.789, 14.565], [5.312, 4.087, 14.201], [2.632, 3.987, 15.186], [9.416, 3.824, 17.794], [0.036, 5.668, 18.255], [8.212, 10.046, 14.014], [4.872, 2.077, 14.154], [7.022, 0.611, 17.7], [5.37, 0.354, 13.285], [3.945, 2.214, 19.478], [5.379, 9.152, 14.136], [3.232, 1.681, 15.257]]}, "run_times": ["melt and quench of 2 cells with the learned potential PET-MAD, 64 runs (165 atoms): 2,116 to 9,102 s each on 4 vCPUs (AMD EPYC, Intel Xeon).", "r²SCAN relaxation, 128 runs (165 atoms): 138 to 1,027 s each on 16 vCPUs (AMD EPYC, Intel Xeon).", "HSE06 single point, 4 runs (165 atoms): 750 to 912 s each on 16 vCPUs (Intel Xeon)."]}